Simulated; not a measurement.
{"formula": "Ca2InRhO6", "space_group": "P2_1/c", "property": "orbital make-up of the electronic states", "method": {"name": "r²SCAN, with Löwdin's projections of the states", "program": "our DFT code", "known_error": "In our tests on 61 crystals, our DFT code and VASP agreed within 0.05 eV on a centre and 1 point on a share nine times in ten, but another choice of orbitals often changes a share by 10 to 60% of itself, and typically moves a centre by 0.1 eV, or by 0.3 for an early metal's d and 0.7 for a metal's p."}, "notes": ["Our DFT code projects the states on free atoms' orbitals, made orthogonal by Löwdin's method, and our own script averages over energy, so counts and shares are approximate.", "A shell's centre is the mean energy of the middle 80% of its filled states, over all its element's atoms, and its marks are the means around their 10% and 90% points. Its count includes its share of the bonds, so a formally empty shell has one too.", "What a shell has below the lowest energy that is counted, as in the 2s bands of N, O and F, is left out, so its count can be short.", "Energies are from the valence-band top, and states are counted down to −12 eV, or −17 for In 5s. A shell may have gaps between its marks, so its centre is a mean and needn't be a level. Weight in a distant band can pull a mark far out, and the centre too.", "The shares of the highest filled and the lowest empty state are means over any states that are degenerate with them. Those within 0.3 eV can differ, since a flatter band nearby can outweigh that state.", "The rest of the states lies in shells that aren't named, such as most elements' outer s, or in no orbital, as between the atoms. Most metals' empty p shells aren't projected on, so their neighbours' counts and shares take in part of that weight.", "The empty d shell of Ca is projected on for the shares, and not for the counts.", "The d shell of Ca is wide enough to take in part of the neighbours' states, so its weight in the filled states can be too high.", "These states are calculated without spin–orbit coupling, which would split In 5p.", "The remaining notes are on the crystal's structure and ground state.", "r²SCAN can choose the wrong magnetic order, or give one to a crystal that really has none."], "caution": "The crystal's structure or ground state is in some doubt; see the notes after the results.", "values": {"filled_shells": {"In 5s": {"electrons_per_atom": 0.5, "centre_eV": -5.96, "lower_mark_eV": -7.2, "upper_mark_eV": -2.4}, "In 5p": {"electrons_per_atom": 0.7, "centre_eV": -4.12, "lower_mark_eV": -6.2, "upper_mark_eV": -1.8}, "Rh 4d": {"electrons_per_atom": 6.7, "centre_eV": -4.3, "lower_mark_eV": -6.3, "upper_mark_eV": -0.6}, "O 2p": {"electrons_per_atom": 5.0, "centre_eV": -2.8, "lower_mark_eV": -5.6, "upper_mark_eV": -1.1}}, "shares_within_0.3_eV_of_the_valence_band_top_percent": {"O 2p": 49, "Rh 4d": 45, "Ca 3d": 2, "In 5p": 1, "In 5s": 1, "the rest": 3}, "shares_within_0.3_eV_of_the_conduction_band_bottom_percent": {"Rh 4d": 51, "O 2p": 43, "Ca 3d": 2, "In 5p": 1, "the rest": 3}, "shares_of_the_highest_filled_state_percent": {"O 2p": 53, "Rh 4d": 43, "Ca 3d": 1, "the rest": 2}, "shares_of_the_lowest_empty_state_percent": {"Rh 4d": 54, "O 2p": 38, "In 5p": 2, "Ca 3d": 1, "the rest": 4}}, "structure": {"cell": {"a": 5.442, "b": 5.697, "c": 9.481, "beta": 124.3}, "sites": [["Ca", "4e", 0.2639, 0.0602, 0.7498], ["In", "2a", 0, 0, 0], ["Rh", "2d", 0.5, 0, 0.5], ["O", "4e", 0.1531, 0.045, 0.2602], ["O", "4e", 0.2625, 0.6842, 0.0491], ["O", "4e", 0.3771, 0.2102, 0.0616]], "relaxed_in": "r²SCAN", "starting_structure": "a calculated one from the Alexandria database"}, "ground_state": {"method": "r²SCAN", "program": "our DFT code", "energy_above_hull_meV_per_atom": 45, "magnetic_order": "antiferromagnetic"}, "notes_on_the_results": {"notes": ["The remaining notes are on the crystal's structure and ground state.", "Without a U, the gap in r²SCAN of a compound with moments on an open d shell can be several times too narrow.", "The ground state leaves out spin–orbit coupling, which is strong on Rh, and can change or remove the moments, and with them the order and any gap."]}, "run_times": {"this_property": ["Our DFT code, r²SCAN single point with density of states, 2 runs (40 atoms, 4×4×4 k-mesh, 7×7×7 k-mesh for the density of states, spin-polarised): 11 min each on 16 vCPUs (AMD EPYC).", "Of these, the runs added for the analysis of the shells (methods run: r²SCAN) used 3.0 vCPU-hours.", "Of these, the runs added for the analysis of the band edges (methods run: r²SCAN) used 3.0 vCPU-hours.", "A calculation may also rest on runs that weren't added for it."]}}